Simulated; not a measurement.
{"formula": "Y5Au2Bi", "space_group": "I4/mcm", "property": "electric field gradients and quadrupole couplings", "method": {"name": "r²SCAN", "program": "dft", "known_error": "These runs use's own PAW data, which differ from the ground state's."}, "notes": ["Spin–orbit coupling is left out, which can move the gradients at and beside Au and Bi. In our tests it moved some heavy elements' by next to nothing, and Bi's in Bi₂Se₃ by over half."], "caution": "Some of these results are doubtful; see the notes after them.", "values": {"sites": {"Y1": {"Vzz_1e21_V_per_m2": 9.58, "asymmetry": 0.0}, "Y2": {"Vzz_1e21_V_per_m2": -2.53, "asymmetry": 0.39}, "Au": {"Vzz_1e21_V_per_m2": -19.3, "asymmetry": 0.61, "isotope": "197Au", "quadrupole_coupling_size_MHz": 255, "highest_NQR_line_MHz": 135}, "Bi": {"Vzz_1e21_V_per_m2": -12.5, "asymmetry": 0.0, "Vzz_axis": "along c (towards a neighbouring Y)", "isotope": "209Bi", "quadrupole_coupling_size_MHz": 127, "highest_NQR_line_MHz": 21.2}}}, "structure": {"cell": {"a": 8.129, "c": 13.156}, "sites": [["Y", "4c", 0, 0, 0], ["Y", "16l", 0.1549, 0.6549, 0.1396], ["Au", "8h", 0.3623, 0.8623, 0], ["Bi", "4a", 0, 0, 0.25]], "relaxed_in": "r²SCAN", "starting_structure": "a calculated one from the Alexandria database"}, "ground_state": {"method": "r²SCAN", "program": "dft", "energy_above_hull_meV_per_atom": 7, "magnetic_order": "none"}, "notes_on_the_results": {"notes": ["The gradients are for atoms at rest. Vzz is the tensor's principal value of largest size. A coupling is the size of eQVzz/h, for the isotope's tabulated quadrupole moment Q (Stone, IAEA, INDC(NDS)-0833, 2021, and for Bi arXiv:2503.19488). A site's number counts its element's sites in the structure's order.", "By Löwdin's projections in the DFT code, Bi's p orbital along the axis of Vzz holds 1.33 electrons, and the two across it 1.31 each on average. These counts move charge from anions to cations, so they compare only between sites with like neighbours, and to about 0.03 electron. In our tests an imbalance of under 0.2 electron followed the gradient poorly.", "The gradient at Au is less sure than the known error says. Those of linear gold(I) were 11 to 38% too small, and those of square-planar gold(III) up to 1.9 mm/s off, most of all where the measured one is near zero.", "At Y1, Y2 and Au, a coarser mesh of k-points may change the gradient by up to a quarter, or by 0.04 × 10²¹ V/m² where it is small."]}, "run_times": {"this_property": ["r²SCAN single point with electric field gradients (16 atoms, 432 k-points): 1.9 min on 4 vCPUs (Intel Xeon).", "r²SCAN single point with electric field gradients on a coarser k-mesh as a check (16 atoms, 200 k-points): 59 s on 4 vCPUs (Intel Xeon).", "r²SCAN single point (16 atoms, 200 k-points): 55 s on 4 vCPUs (Intel Xeon).", "Together these used 15 vCPU-minutes."]}}